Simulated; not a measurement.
{"formula": "Tl3Pb4", "space_group": "I4/mmm", "property": "electric field gradients and quadrupole couplings", "method": {"name": "r²SCAN", "program": "dft", "known_error": "In our tests on 74 crystals, 83 quadrupole couplings of various elements lay typically 10% from the measured ones, and within 25% four times in five, though small ones can be far off."}, "notes": ["The gradients are for atoms at rest. Vzz is the tensor's principal value of largest size. A site's number counts its element's sites in the structure's order.", "Spin–orbit coupling is left out, which can move the gradients at and beside Tl and Pb. In our tests it moved some heavy elements' by next to nothing, and Bi's in Bi₂Se₃ by over half.", "We haven't compared a gradient at Pb1 and Pb2 with measurement, so the known error doesn't cover it."], "structure": {"cell": {"a": 3.618, "c": 33.073}, "sites": [["Tl", "2a", 0, 0, 0], ["Tl", "4e", 0, 0, 0.2864], ["Pb", "4e", 0, 0, 0.1417], ["Pb", "4e", 0, 0, 0.4264]], "relaxed_in": "r²SCAN", "starting_structure": "a calculated one from the Alexandria database"}, "values": {"sites": {"Tl1": {"Vzz_1e21_V_per_m2": null}, "Tl2": {"Vzz_1e21_V_per_m2": null}, "Pb1": {"Vzz_1e21_V_per_m2": -8.44, "asymmetry": 0.0, "Vzz_axis": "along c"}, "Pb2": {"Vzz_1e21_V_per_m2": -5.09, "asymmetry": 0.0, "Vzz_axis": "along c"}}}, "ground_state": {"method": "r²SCAN", "program": "dft", "energy_above_hull_meV_per_atom": 6, "magnetic_order": "none"}, "notes_on_the_results": {"notes": ["In 10²¹ V/m², Vzz comes out as +0.58 (asymmetry 0.00) at Tl1 and +1.24 (asymmetry 0.00) at Tl2. That isn't given as a value, since it changes much with the k-points.", "At Pb1, a coarser mesh of k-points changes the gradient by 11%.", "At Pb2, a coarser mesh of k-points changes the gradient by 15%.", "By Löwdin's projections, Pb1's p orbital along the axis of Vzz holds 0.74 electrons, and the two across it 0.71 each on average; Pb2's p orbital along the axis of Vzz holds 0.73 electrons, and the two across it 0.71 each on average. These counts move charge from anions to cations, so they compare only between sites with like neighbours, and to about 0.03 electron. In our tests an imbalance of under 0.2 electron followed the gradient poorly."]}, "run_times": {"this_property": ["r²SCAN single point with electric field gradients (7 atoms, 2,048 k-points): 32 s on 16 vCPUs (Intel Xeon).", "r²SCAN single point with electric field gradients (7 atoms, 900 k-points): 18 s on 4 vCPUs (Intel Xeon).", "r²SCAN single point (7 atoms, 400 k-points): 12 s on 4 vCPUs (Intel Xeon).", "Together these used 11 vCPU-minutes."]}}